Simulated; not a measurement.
{"formula": "Ba3Ag", "space_group": "Cmcm", "property": "magnetic moments under pressure", "method": {"name": "r²SCAN, from cells of slightly less and more volume with the shape and atoms relaxed, at 0 K", "program": "dft", "known_error": "In our tests of r²SCAN on three strongly magnetic metals, the net moment's fall with pressure was within 12% of the measured one in two of them, but three times too small in YFe₂, and in 29 crystals whose d ln m/d ln V was 1 or more, another meta-GGA found no magnetic order in half, and typically differed by a factor of two in the rest."}, "notes": ["The remaining notes are on the crystal's structure and ground state.", "r²SCAN can give a metal moments that are too large, or that the real one lacks, and can choose the wrong order."], "caution": "Some of these results are doubtful; see the notes after them.", "values": {"log_moment_slope_with_log_volume": null, "hydrostatic_bulk_modulus_GPa": null}, "structure": {"cell": {"a": 4.631, "b": 14.967, "c": 11.608}, "sites": [["Ba", "4c", 0, 0.0844, 0.25], ["Ba", "8f", 0, 0.3591, 0.0721], ["Ag", "4c", 0, 0.7526, 0.25]], "relaxed_in": "r²SCAN", "starting_structure": "a calculated one from the Alexandria database"}, "ground_state": {"method": "r²SCAN", "program": "dft", "energy_above_hull_meV_per_atom": 9, "magnetic_order": "ferromagnetic", "kind_of_order_is_decided_in_this_method": false}, "notes_on_the_results": {"notes": ["Under pressure the cell's shape doesn't follow smoothly, so the numbers that follow may be far off, and don't count as results. With 2% less and more volume (steps of 0.02 in ln V), and the shape and atoms relaxed, in the same magnetic order, the pressure changes by +0.21 and −0.19 GPa, which is a bulk modulus of 9.9 GPa. Each 1% of volume changes a by 0.13%, b by 0.44% and c by 0.43%. Since layers, chains and molecules are too easily squeezed without dispersion forces, that modulus can't be trusted, and nor can a slope per GPa, so neither counts as a result. The integral of the spin density's size, which is 0.43 μB per atom, changes by −0.98% when squeezed and by +0.52% when stretched, so d ln m/d ln V is 0.38. The net moment changes by −0.006 and −0.005 μB per formula unit.", "Its elastic constants didn't settle whether the structure is mechanically stable, and these results are for it with its symmetry kept.", "The remaining notes are on the crystal's structure and ground state.", "The magnetic order is undecided, since a rougher run with opposed spins, which are slight within the atomic spheres, ended near or below parallel spins and wasn't followed up."]}, "run_times": {"this_property": ["r²SCAN relaxation in a fixed cell, 8 runs (8 atoms, 288 k-points, spin-polarised): from 89 s (1 step) to 3.4 min (3 steps) on 16 vCPUs (AMD EPYC), summing to 20 min."]}}